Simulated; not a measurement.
{"material": "amorphous Sn₇₁W₁₆Mg₁₃ oxide", "nominal_atomic_percent": {"Mg": 4.29, "O": 67.0, "Sn": 23.43, "W": 5.28}, "how_its_cells_were_made": "The learned potential PET-MAD-S 1.6 cooled 6 melts of about 99 atoms (starting temperature 3200 to 3600 K) at 69 to 79 K/ps, with its pressure corrected to DFT's, to 45% of their starting temperature, and then to 300 K in a few ps. VASP, in r²SCAN+rVV10 without spin, then relaxed each glass's atoms and volume at 0 K. Springs kept the hot anions from pairing. So fast a quench leaves more disorder than a real glass has, and the composition may really crystallise or unmix.", "cell": "Number 4 of 6. One cell's values scatter about the glass's.", "atoms_in_the_cell": {"Mg": 4, "O": 68, "Sn": 23, "W": 6}, "structure": {"method": "A learned potential's quench, last relaxed in r²SCAN+rVV10 by our DFT code.", "cubic_cell_side_angstrom": 10.91, "positions_angstrom": {"Mg": [[6.61, 6.74, 2.23], [5.22, 0.05, 4.68], [2.1, 0.33, 10.24], [3.63, 6.88, 9.61]], "O": [[7.64, 2.79, 3.14], [8.76, 6.45, 5.14], [8.66, 3.11, 10.62], [2.35, 2.69, 2.27], [10.78, 2.88, 9.11], [3.31, 10.9, 0.89], [3.3, 7.92, 7.97], [0.83, 1.4, 0.34], [7.62, 9.39, 9.38], [8.8, 6.18, 7.85], [7.91, 5.2, 2.1], [5.0, 2.87, 0.6], [6.46, 5.97, 4.12], [4.46, 3.61, 5.07], [9.37, 0.73, 6.48], [9.28, 2.92, 5.24], [5.76, 7.45, 9.12], [9.03, 0.6, 3.9], [0.99, 9.5, 10.39], [5.28, 10.8, 9.7], [6.17, 6.98, 6.59], [10.03, 6.77, 1.15], [1.57, 7.04, 9.8], [0.16, 2.32, 3.63], [7.48, 0.91, 8.12], [8.23, 8.87, 6.49], [10.91, 4.64, 6.81], [2.79, 2.59, 10.06], [7.95, 8.06, 3.16], [4.3, 8.4, 10.68], [2.0, 4.24, 4.36], [5.8, 9.83, 1.13], [3.76, 6.44, 5.43], [8.4, 3.56, 7.96], [2.43, 7.67, 1.57], [7.06, 7.68, 0.51], [3.71, 1.84, 7.54], [1.94, 10.6, 8.34], [7.1, 4.06, 5.71], [4.78, 1.79, 2.88], [10.49, 3.58, 1.12], [1.67, 6.86, 4.11], [4.13, 4.49, 2.57], [0.51, 10.76, 4.51], [10.19, 5.39, 9.76], [1.83, 5.2, 1.53], [4.77, 7.34, 2.46], [2.61, 4.69, 7.47], [10.35, 8.98, 7.98], [7.2, 5.13, 10.22], [9.73, 0.5, 9.56], [10.19, 5.23, 3.51], [5.51, 8.95, 4.9], [0.86, 7.08, 6.97], [5.68, 2.64, 8.91], [6.59, 0.1, 3.21], [3.95, 5.02, 10.14], [3.2, 9.61, 3.44], [4.45, 10.39, 6.74], [2.28, 9.34, 5.89], [10.51, 8.28, 4.84], [9.33, 0.93, 1.33], [6.97, 1.4, 0.78], [5.35, 4.85, 7.71], [3.14, 1.26, 4.8], [6.15, 1.31, 5.97], [0.94, 1.7, 6.31], [0.18, 8.71, 2.4]], "Sn": [[3.91, 9.04, 1.67], [9.82, 7.51, 6.61], [0.76, 7.86, 0.55], [1.39, 8.98, 4.07], [0.71, 3.98, 2.73], [5.07, 0.81, 0.66], [3.15, 6.23, 2.88], [7.17, 7.85, 5.01], [3.2, 3.85, 0.69], [9.15, 5.02, 0.54], [5.46, 0.82, 7.91], [6.7, 3.17, 10.5], [7.83, 2.24, 6.48], [3.8, 3.62, 8.59], [8.82, 10.31, 7.99], [2.54, 0.45, 6.62], [6.88, 6.01, 8.36], [1.83, 5.58, 5.94], [4.13, 8.38, 6.26], [5.42, 5.22, 5.7], [1.42, 8.62, 8.49], [9.81, 7.31, 3.2], [8.27, 4.58, 4.13]], "W": [[10.59, 1.33, 5.05], [6.2, 8.79, 10.38], [3.58, 2.72, 3.76], [10.12, 1.74, 10.78], [7.9, 1.12, 2.63], [10.02, 4.3, 8.31]]}}, "density": {"method": "The volume that VASP's r²SCAN+rVV10 gave after the learned potential's quench.", "known_error": "It was 4% from the measured density (root mean square) in 45 oxide glasses and dense films.", "g_per_cm3": 6.42}, "thermal_conductivity": {"method": "Calculated by the harmonic theory of Allen and Feldman, in r²SCAN+rVV10 without spin, by our plane-wave PAW DFT code. That relaxed the cell's atoms again at its volume, to 0.003 eV/Å, and found its force constants by perturbation theory, at 500 eV and Γ. They were interpolated to 4×4×4 wavevectors, with the long-ranged forces of the Born charges. A mode's diffusivity sums its couplings to the others by the heat flux, and we gave that sum's delta function a Gaussian's standard deviation of 1.1 meV, which is four spacings of the lower half of the modes. The modes have Bose–Einstein statistics, and the structure is frozen at every temperature. Anharmonicity, the long free paths of sound waves, any electrons' heat and a film's interfaces are left out.", "known_error": "It usually reads low, and it failed its check on films. For about 55 bulk oxide glasses at room temperature, it gave a median 0.8 of the measured value, and 0.65 to 1.1 for eight in ten. About a quarter of those were measured as diffusivities, which we multiplied by our own heat capacities. For 19 oxide and nitride films the median was 0.8 too, but that range was 0.5 to 1.6, and it predicted the changes between one laboratory's films no better than assuming none. In–Zn and In–Ga–Zn oxides read 0.45 to 0.75, and no oxide of Hf or Zr could be checked. Other temperatures are nearly unchecked, and the cold values can be much lower still, as Si₃N₄'s was at 100 K.", "at_300_k_w_per_m_k": 0.765, "along_x_y_and_z_at_300_k_w_per_m_k": [0.761, 0.729, 0.806], "by_temperature_w_per_m_k": {"100 K": 0.408, "150 K": 0.55, "200 K": 0.648, "250 K": 0.717, "300 K": 0.765, "400 K": 0.826, "500 K": 0.86, "600 K": 0.881}}, "dielectric_response": {"method": "Perturbation theory in r²SCAN+rVV10 by our DFT code, on a shifted 2×2×2 mesh, with the ions' part from the harmonic modes at Γ. One soft mode can dominate that part in a cell.", "known_error": "These weren't themselves checked against measurements. In 356 oxide cells both constants were a median 2% above those of a method in VASP, whose static constant erred by about 25% against measured oxides. That one was 1.6 to 1.8 times too high for five of nine films with much La or Zr, and only 0.4 to 0.6 of the four highest measured constants, those of Nb₂O₅, SrTa₂O₆, LaLuO₃ and a bismuth borate.", "electronic_dielectric_constant": 4.13, "static_dielectric_constant": 14.8, "mean_born_charges_e": {"Mg": 2.32, "O": -2.06, "Sn": 4.2, "W": 5.73}}, "run_times": ["r²SCAN+rVV10 relaxation, perturbation theory with a field and Allen–Feldman sums in our DFT code (101 atoms): 571 s on 16 vCPUs (AMD EPYC)."]}